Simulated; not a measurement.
{"formula": "Dy6NiCl10", "space_group": "P-1", "property": "orbital make-up of the electronic states", "method": {"name": "r²SCAN+rVV10, with Löwdin's projections of the states", "program": "our DFT code", "known_error": "In our tests on 61 crystals, our DFT code and VASP agreed within 0.05 eV on a centre and 1 point on a share nine times in ten, but another choice of orbitals often changes a share by 10 to 60% of itself, and typically moves a centre by 0.1 eV, or by 0.3 for an early metal's d and 0.7 for a metal's p."}, "notes": ["Our DFT code projects the states on free atoms' orbitals, made orthogonal by Löwdin's method, and our own script averages over energy, so counts and shares are approximate.", "A shell's centre is the mean energy of the middle 80% of its filled states, over all its element's atoms, and its marks are the means around their 10% and 90% points. Its count includes its share of the bonds, so a formally empty shell has one too.", "Energies are from the valence-band top, and states are counted down to −12 eV, or −17 for Dy 5d and Cl 3p. A shell may have gaps between its marks, so its centre is a mean and needn't be a level. Weight in a distant band can pull a mark far out, and the centre too.", "The shares of the highest filled and the lowest empty state are means over any states that are degenerate with them. Those within 0.3 eV can differ, since a flatter band nearby can outweigh that state.", "The rest of the states lies in shells that aren't named, such as most elements' outer s, or in no orbital, as between the atoms. Most metals' empty p shells aren't projected on, so their neighbours' counts and shares take in part of that weight.", "The d shell of Dy is wide enough to take in part of the neighbours' states, so its weight in the filled states can be too high.", "The remaining notes are on the crystal's structure and ground state.", "Dy is calculated as trivalent, with its 4f electrons held in the core, so their moment and levels are left out. Its PAW file is pslibrary's, regenerated with an added f projector that was set by agreement with VASP.", "Dy is really divalent in salts such as its diiodide, but is held trivalent here. So this crystal may really lie above a mixture that holds Dy²⁺."], "caution": "The crystal's structure or ground state is in some doubt; see the notes after the results.", "values": {"filled_shells": {"Dy 5d": {"electrons_per_atom": 1.8, "centre_eV": -3.15, "lower_mark_eV": -6.7, "upper_mark_eV": -0.3}, "Ni 3d": {"electrons_per_atom": 8.6, "centre_eV": -2.62, "lower_mark_eV": -2.7, "upper_mark_eV": -2.5}, "Cl 3p": {"electrons_per_atom": 5.4, "centre_eV": -5.84, "lower_mark_eV": -7.0, "upper_mark_eV": -4.8}}, "shares_within_0.3_eV_of_the_valence_band_top_percent": {"Dy 5d": 71, "Cl 3p": 8, "the rest": 20}, "shares_within_0.3_eV_of_the_conduction_band_bottom_percent": {"Dy 5d": 73, "Ni 3d": 17, "Cl 3p": 4, "the rest": 6}, "shares_of_the_highest_filled_state_percent": {"Dy 5d": 68, "Cl 3p": 10, "the rest": 22}, "shares_of_the_lowest_empty_state_percent": {"Dy 5d": 72, "Ni 3d": 20, "Cl 3p": 3, "the rest": 5}}, "structure": {"cell": {"a": 6.924, "b": 8.636, "c": 8.624, "alpha": 109.96, "beta": 97.09, "gamma": 107.17}, "sites": [["Dy", "2i", 0.0195, 0.6879, 0.8939], ["Dy", "2i", 0.1321, 0.0474, 0.7497], ["Dy", "2i", 0.3744, 0.1481, 0.1931], ["Ni", "1a", 0, 0, 0], ["Cl", "2i", 0.0926, 0.3707, 0.8297], ["Cl", "2i", 0.1974, 0.7317, 0.637], ["Cl", "2i", 0.2592, 0.0789, 0.4601], ["Cl", "2i", 0.3769, 0.4741, 0.2813], ["Cl", "2i", 0.4455, 0.8227, 0.0798]], "relaxed_in": "r²SCAN+rVV10", "starting_structure": "a guess, made by putting other elements into another crystal's structure, and relaxing or resizing it with learned potentials"}, "ground_state": {"method": "r²SCAN+rVV10", "program": "our DFT code", "energy_above_hull_meV_per_atom": 0, "magnetic_order_without_4f_moments": "none"}, "notes_on_the_results": {"notes": ["The remaining notes are on the crystal's structure and ground state.", "In r²SCAN+rVV10, a gap as narrow as this crystal's is often half the real one, or less."]}, "run_times": {"this_property": ["Our DFT code, r²SCAN+rVV10 single point with density of states (17 atoms, 80 k-points, 504-point k-mesh for the density of states): 79 s on 16 vCPUs (AMD EPYC)."]}}